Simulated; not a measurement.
{"formula": "C10H16Cu2I2NP", "space_group": "P-1", "property": "Bader charges", "method": {"name": "r²SCAN+rVV10, with Bader's analysis of the density", "program": "our DFT code", "known_error": "In our tests on over 100 crystals, our DFT code's and VASP's mean charges of an element differed by 0.01 e in the median, and by about 0.3 e at most, in perchlorates, where our DFT code's match a calculation with all the electrons."}, "notes": ["Sites are numbered by element in the order of the structure's list, and are given only where an element's atoms differ by 0.05 e or more.", "A Bader charge is not an oxidation state: in a salt it's usually smaller, and in an alloy it also counts how the atoms share the space.", "Our own script averages the atoms' charges, and gives any maximum of the density on a bond between two like atoms of a non-metal or metalloid to those atoms.", "The values leave out spin–orbit coupling.", "The remaining notes are on the crystal's structure and ground state.", "r²SCAN binds monovalent Cu in halides too weakly against divalent Cu and the metal, by 0.3 to 0.5 eV for each Cu atom in our tests against measurement. So it makes the real CuCl, CuBr and CuI unstable, and halides with less Cu too stable.", "r²SCAN+rVV10 puts Cu's and Ag's filled d levels too high, so such a compound's gap is typically 0.6 to 1.1 eV too narrow, and can close."], "values": {"mean_charges_e": {"N": -1.32, "H": 0.04, "Cu": 0.38, "C": -0.09, "P": 1.7, "I": -0.48}, "charges_of_unlike_sites_e": {"H1": 0.02, "H2": 0.03, "H3": 0.08, "H4": 0.02, "H5": 0.04, "H6": 0.08, "H7": 0.05, "H8": 0.03, "H9": 0.04, "H10": 0.08, "H11": 0.06, "H12": 0.02, "H13": 0.09, "H14": 0.02, "H15": 0.01, "H16": 0.07, "Cu1": 0.29, "Cu2": 0.47, "C1": -0.03, "C2": 0.5, "C3": -0.61, "C4": -0.02, "C5": -0.6, "C6": -0.03, "C7": 0.51, "C8": -0.02, "C9": -0.58, "C10": -0.01, "I1": -0.43, "I2": -0.53}, "mean_basin_volumes_Å3": {"N": 12.0, "H": 6.6, "Cu": 14.9, "C": 10.3, "P": 11.4, "I": 47.4}}, "structure": {"cell": {"a": 9.228, "b": 9.939, "c": 9.971, "alpha": 70.08, "beta": 67.35, "gamma": 62.31}, "sites": [["N", "2i", 0.2357, 0.1523, 0.0624], ["H", "2i", 0.023, 0.2248, 0.4308], ["H", "2i", 0.061, 0.7758, 0.7013], ["H", "2i", 0.1109, 0.3778, 0.9679], ["H", "2i", 0.1604, 0.6192, 0.6092], ["H", "2i", 0.1488, 0.9519, 0.478], ["H", "2i", 0.1737, 0.4957, 0.112], ["H", "2i", 0.244, 0.5548, 0.3802], ["H", "2i", 0.3317, 0.7824, 0.4887], ["H", "2i", 0.3237, 0.5936, 0.1869], ["H", "2i", 0.3496, 0.3174, 0.2904], ["H", "2i", 0.424, 0.8597, 0.061], ["H", "2i", 0.402, 0.4399, 0.8008], ["H", "2i", 0.4547, 0.0326, 0.3118], ["H", "2i", 0.4493, 0.5952, 0.6706], ["H", "2i", 0.5223, 0.5656, 0.3891], ["H", "2i", 0.5015, 0.8244, 0.2134], ["Cu", "2i", 0.0042, 0.0872, 0.7881], ["Cu", "2i", 0.1417, 0.0876, 0.9585], ["C", "2i", 0.0944, 0.7449, 0.5953], ["C", "2i", 0.184, 0.3061, 0.0478], ["C", "2i", 0.2041, 0.8286, 0.4745], ["C", "2i", 0.2213, 0.3708, 0.1268], ["C", "2i", 0.3276, 0.6074, 0.2896], ["C", "2i", 0.3185, 0.2721, 0.2251], ["C", "2i", 0.3324, 0.0563, 0.1562], ["C", "2i", 0.3754, 0.1135, 0.2388], ["C", "2i", 0.3907, 0.8867, 0.1693], ["C", "2i", 0.5092, 0.5309, 0.303], ["P", "2i", 0.2211, 0.8158, 0.2897], ["I", "2i", 0.2037, 0.8154, 0.9057], ["I", "2i", 0.1855, 0.259, 0.6786]], "relaxed_in": "r²SCAN+rVV10", "starting_structure": "a measured one from the Crystallography Open Database"}, "ground_state": {"method": "r²SCAN+rVV10", "program": "our DFT code", "energy_above_hull_meV_per_atom": 106, "magnetic_order": "none"}, "notes_on_the_results": {"notes": ["The basins leave out 3% of the cell, where the density is under 0.001 electrons per bohr³."]}, "run_times": {"this_property": ["Our DFT code, r²SCAN+rVV10 single point with Bader charges (64 atoms, 60 k-points): 67 s on 16 vCPUs (Intel Xeon)."]}}